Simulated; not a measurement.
{"formula": "HgMn5Br12", "space_group": "C2/m", "property": "magnetic ground state among collinear orders", "method": {"name": "r²SCAN+U+rVV10 (U = 1.7 eV on Mn)", "program": "dft", "known_error": "On oxides and halides with a U in our tests, it told rightly whether a magnet has a net moment or is an antiferromagnet in 158 of 184, missed measured ordered moments by 0.3 μB on average, and gave an order to 10 of 11 that really have none. Its competing phases and elements may have used any of our builds. Put on one zero, their energies agreed within 0.13 meV per atom in nine of ten, but about one magnetic run in fifty ended in another state."}, "notes": ["The moments are spins alone, and a site's is that within a sphere whose radius is about 0.4 of its atom's shortest bond.", "A label such as Mn1 counts that element's sites, in the structure's order.", "The values with spin–orbit coupling rest on a further run, with no atom moved and the spins started along c. All the others leave it out.", "In our tests on five chlorides and bromides, the gap in r²SCAN with a U was up to 1.5 eV too narrow.", "With spin–orbit coupling a gap in r²SCAN+U+rVV10 is usually too narrow, so it needn't be nearer the real one than the gap without."], "caution": "Some of these results are doubtful; see the notes after them.", "values": {"magnetic_order": "ferrimagnetic", "kind_of_order_is_decided_in_this_method": false, "net_moment_μB_per_formula_unit": 5.0, "magnetisation_T": 0.12, "site_moments_μB": {"Mn1": 4.57, "Mn2": -4.56, "Mn3": 4.57, "Br1": 0.06, "Br2": -0.04, "Br3": 0.06, "Br4": -0.04}, "with_spin_orbit": {"sizes_of_spin_moments_μB": {"Mn": 4.57}, "net_spin_moment_μB_per_formula_unit": 5.0}, "without_it_on_the_same_k_points": {"sizes_of_spin_moments_μB": {"Mn": 4.57}, "net_spin_moment_μB_per_formula_unit": 5.0}, "list_of_orders": [{"order": "the ground state's order (spins opposed in none of the Mn2–Mn2 pairs at 3.89 Å and all of the Mn1–Mn2 pairs at 6.65 Å)", "energy_meV_per_magnetic_atom": -0.6}, {"order": "spins opposed in none of the Mn2–Mn2 pairs at 3.89 Å and half of the Mn1–Mn2 pairs at 6.65 Å", "energy_meV_per_magnetic_atom": -0.3}, {"order": "parallel spins", "energy_meV_per_magnetic_atom": 0}, {"order": "spins opposed in all of the Mn2–Mn2 pairs at 3.89 Å and half of the Mn1–Mn2 pairs at 6.65 Å", "energy_meV_per_magnetic_atom": 0.9}]}, "structure": {"cell": {"a": 6.738, "b": 11.672, "c": 12.724, "beta": 79.85}, "sites": [["Hg", "2a", 0, 0, 0], ["Mn", "2d", 0, 0.5, 0.5], ["Mn", "4g", 0, 0.3334, 0], ["Mn", "4h", 0, 0.1667, 0.5], ["Br", "4i", 0.2064, 0, 0.3798], ["Br", "4i", 0.3887, 0, 0.8756], ["Br", "8j", 0.2068, 0.3335, 0.3799], ["Br", "8j", 0.1321, 0.1735, 0.1243]], "relaxed_in": "r²SCAN+U+rVV10 (U = 1.7 eV on Mn)", "starting_structure": "a guess, made by putting other elements into another crystal's structure, and relaxing or resizing it with learned potentials"}, "ground_state": {"method": "r²SCAN+U+rVV10", "program": "dft", "energy_above_hull_meV_per_atom": 7}, "notes_on_the_results": {"notes": ["By their coarse meshes of k-points, the list's energies can be several meV off.", "The magnetic order is undecided, since the lowest states are too close to rank with confidence. One of them has opposed spins and no net moment, and the values are for another. Spins are parallel out to 3.89 Å, and opposed in all of the Mn1–Mn2 pairs at 6.65 Å and in all of the Mn2–Mn3 pairs at 6.65 Å.", "This is the lowest state found from 35 collinear starts. The list's distances and energies, per Mn, are from rougher runs with fewer k-points, on the structure relaxed from parallel spins. With the full k-points, and relaxed only where that promised a gain, this state lies 0.6 meV per Mn below parallel spins. Relaxing this order promised next to no gain, so its structure is the one to which the parallel start relaxed. In the rougher runs, an opposed order at +1.0 meV per Mn has a gap in r²SCAN+U+rVV10 that is 0.21 eV wider than parallel spins'. The list leaves out further states, from +0.3 up."]}}